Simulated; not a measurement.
{"stack_from_the_bottom_up": "Mo(110) | about 10 Å of melt-quenched TaN | Cu(111)", "subject": "The electrical resistance and the adhesion of a thin melt-quenched film between two conductors, as at the floor of a via in a chip's wiring.", "series": ["Mo(110) | about 10 Å of melt-quenched TaN | another conductor (what changes is that conductor, and with it the match of the lattices)", "Cu(111) | about 10 Å of melt-quenched TaN | another conductor (what changes is that conductor, and with it the match of the lattices)", "Liners between Mo(110) and Cu(111) (what changes is the liner, which is one sheet, a film of about 1 nm, or a few such films)"], "method": {"structure": "Plane-wave PAW r²SCAN in our DFT code, at 0 K, with a smooth cutoff centred on 510 eV and no spin–orbit coupling. The slab has 189 atoms and 77 Å², with vacuum beyond it and a dipole correction. Its crystals share one plane lattice, at which each bulk was relaxed along the normal. Each lead's outer planes keep that bulk's spacing, and the upper ones move as one block. The rest was relaxed with 12 k-points in the plane and 0.2 eV of Gaussian smearing, without spin.", "search": "The film's atoms were placed at random and heated to 5250 K between frozen leads, at a chosen density, on the learned potential PET-MAD-XS. It was cooled at once or within up to 7 ps (with every mass set to 40 u), and then briefly warmed to 700 K with the leads and its thickness free. Of 45 such quenches, PET-MAD picked the lowest that kept both leads whole and were nowhere much ordered, or else the least ordered. r²SCAN relaxed 3, which can order one further, and its lowest is given. So they're small samples of a very fast quench, chosen against order, and neither the film's lowest form nor a deposited film.", "resistance": "Landauer transmission at zero bias between two semi-infinite perfect crystals, from plane-wave PAW DFT in our DFT code, in r²SCAN, PBEsol and LAK (the meta-GGA of Lebeda, Aschebrock and Kümmel), all on one structure. The junction's potential comes from a slab of 314 atoms, with about 15 Å or more of each crystal, k-points that span 38 Å or more, a Gaussian smearing of 0.1 eV and no search for lower electronic states. Each crystal's potential comes from a bulk run of its own. The plane waves fade out smoothly around 510 eV in r²SCAN, 480 eV in PBEsol and 570 eV in LAK. The conductance per area, G, is averaged over the electrons' energies at 300 K, with the atoms at rest, and is summed over 58 inequivalent k-points in r²SCAN, on a fixed mesh of 14×8. With G₁ and G₂ the perfect crystals' ballistic conductances, the specific resistance is 1/G − (1/G₁ + 1/G₂)/2, a formula that takes the arriving electrons' directions to be randomised. 1 fΩ m² is 10⁻¹⁵ Ω m².", "adhesion": "The stack is parted at the weakest rigid cut that was found, which may run through the film, along one of its faces or just inside a lead. The rigid work of separation leaves each half's atoms as they were. The potentials ranked 98 partings, and r²SCAN their best 3. The relaxed work is the same cut's, and is lowered by any energy that the quenched film frees by rearranging, so that cut or another may relax to much less. The whole film is also parted rigidly from each lead, which strips off any of its light atoms that have bonded to that lead, and can leave one with no neighbour. Each half keeps the stack's plane lattice, and for the relaxed work was shaken and relaxed by r²SCAN, with no search for reconstructions. The energies are single points with 22 k-points and 0.15 eV of smearing, extrapolated to none, each with a search for lower electronic states, which tries other magnetic orders in r²SCAN only. PBEsol and RPBE use r²SCAN's structures, scaled evenly to their own mean volume of the two leads."}, "checks_and_errors": {"resistance": "This method missed its lab check. On sharp joins of 27 pairs of elemental metals, the main method differed from the resistances measured in cold, mostly sputtered multilayers by a factor of 1.8 on average, with 16 too high, and several off by over threefold. A magnet counted by a quarter of the sum of its two spins' resistances. Without the 4 pairs that mix most in those samples the mean factor was 1.6. Where two pairs' measurements differ by over 75%, it ordered them rightly 83% of the time. Through a layer of h-BN it was many orders of magnitude under the one measurement, whose transferred sheet may not have been in clean contact. We found no usable measurement for a conducting liner, a residue or a compound's join. As a second code, SIESTA with TBtrans repeated 88 of our smaller junctions in PBEsol, on the same structures and by the same formula. Of those, 53 had a liner or residue, and 81 were drawn at random. It gave no result on 2 more. It hadn't finished 2 more. Our DFT code's whole resistance differed from SIESTA's by a median 1.9%, and by at most 17%.", "adhesion": "Works of adhesion missed our lab check, on 12 similar pairs, nearly all with Cu. Clean cells at 0 K differed from the measurements, most of which were made hot, by 99% of their size on average (10 too high).", "our_tests_of_these_stacks": "In 12 stacks without a quenched film, longer leads with refined k-points moved the resistance by under 4%, but by 9% through graphene, and in eight denser k-points moved the work by under 1%. The other samples show how much the arrangement matters. No wider repeat or slower quench was tried.", "limits": "Each sample is one small periodic patch, whose atoms are at rest. Semilocal functionals can make an oxide or a nitride conduct too well."}, "layers_in_r²SCAN": {"lower Mo": {"crystal": "bcc", "surface_cells": 11, "principal_strains_in_the_plane_percent": [1.7, -1.5], "strain_along_the_normal_percent": 0.0}, "TaN": {"atoms": {"Ta": 32, "N": 32}, "atoms_per_nm2": 82.7, "range_of_their_heights_A": 8.76}, "upper Cu": {"crystal": "fcc", "surface_cells": 14, "principal_strains_in_the_plane_percent": [1.5, -1.7], "strain_along_the_normal_percent": 0.0, "least_angle_between_its_closest_rows_and_those_of_the_crystal_below_deg": 4}}, "resistance": {"by_method": {"r²SCAN": {"specific_resistance_fOhm_m2": 4.41, "conductance_per_fOhm_m2": 0.1888, "perfect_crystal's_ballistic_conductance_per_fOhm_m2": {"lower Mo": 1.15, "upper Cu": 1.12}, "percent_of_channels_reflected": {"lower Mo": 83.6, "upper Cu": 83.1}, "percent_that_must_reflect_for_want_of_a_channel_at_the_same_wavevector_of_this_cell": {"lower Mo": 8.0, "upper Cu": 5.0}, "change_in_the_resistance_on_every_other_k_point_percent": -0.2}, "PBEsol": {"specific_resistance_fOhm_m2": 4.0, "conductance_per_fOhm_m2": 0.2055, "perfect_crystal's_ballistic_conductance_per_fOhm_m2": {"lower Mo": 1.2, "upper Cu": 1.11}, "percent_of_channels_reflected": {"lower Mo": 82.8, "upper Cu": 81.6}, "percent_that_must_reflect_for_want_of_a_channel_at_the_same_wavevector_of_this_cell": {"lower Mo": 10.0, "upper Cu": 3.0}, "change_in_the_resistance_on_every_other_k_point_percent": -0.3}, "LAK": {"specific_resistance_fOhm_m2": 4.76, "conductance_per_fOhm_m2": 0.1765, "perfect_crystal's_ballistic_conductance_per_fOhm_m2": {"lower Mo": 1.1, "upper Cu": 1.12}, "percent_of_channels_reflected": {"lower Mo": 84.0, "upper Cu": 84.2}, "percent_that_must_reflect_for_want_of_a_channel_at_the_same_wavevector_of_this_cell": {"lower Mo": 5.0, "upper Cu": 7.0}, "change_in_the_resistance_on_every_other_k_point_percent": -0.6}}, "range_across_methods_as_percent_of_their_mean": 17.4, "what_it_adds_to_a_via_of_10_by_10_nm_in_r²SCAN_ohm": 44.1}, "adhesion": {"the weakest cut": {"rigid_work_of_separation_J_m2": {"r²SCAN": 2.96, "PBEsol": 3.1, "RPBE": 2.06}, "relaxed_work_of_separation_J_m2": {"r²SCAN": 2.82, "PBEsol": 2.97, "RPBE": 1.94}, "where": "The cut leaves the film whole, and tears 14 Cu from the upper lead (whose planes have 14).", "work_functions_of_the_relaxed_faces_in_r²SCAN_eV": {"lower half": 4.38, "upper half": 4.84}}, "lower Mo | TaN": {"rigid_work_of_parting_the_whole_film_from_that_lead_J_m2": {"r²SCAN": 5.21, "PBEsol": 5.51, "RPBE": 4.53}}, "TaN | upper Cu": {"rigid_work_of_parting_the_whole_film_from_that_lead_J_m2": {"r²SCAN": 3.37, "PBEsol": 3.54, "RPBE": 2.67}}}, "other_samples": [{"r²SCAN_energy_over_the_given_form_J_m2": 0.313, "r²SCAN_specific_resistance_fOhm_m2": 3.97, "r²SCAN_rigid_work_of_separation_J_m2": 2.96, "r²SCAN_relaxed_work_of_separation_J_m2": 2.77, "notes": ["The film is disordered, apart from any layering.", "The cut leaves the film whole, and tears 14 Cu from the upper lead (whose planes have 14).", "As the halves relaxed, none of the film's 64 atoms moved by over 0.5 Å, and the furthest went 0.2 Å."]}, {"r²SCAN_energy_over_the_given_form_J_m2": 0.416, "r²SCAN_specific_resistance_fOhm_m2": 3.8, "r²SCAN_rigid_work_of_separation_J_m2": 3.08, "r²SCAN_relaxed_work_of_separation_J_m2": 2.87, "notes": ["The film is disordered, apart from any layering.", "The cut leaves the film whole, and tears 14 Cu from the upper lead (whose planes have 14).", "As the halves relaxed, 1 of the film's 64 atoms moved by over 0.5 Å, and the furthest went 0.7 Å."]}], "with_copper_for_comparison": {"Cu(111) | about 10 Å of melt-quenched TaN | Cu(111)": {"specific_resistance_fOhm_m2": {"r²SCAN": 3.24, "PBEsol": 3.06, "LAK": 3.36}, "rigid_work_of_separation_J_m2": {"r²SCAN": 2.69, "PBEsol": 2.88, "RPBE": 2.06}, "notes": ["The cut parts the whole film cleanly from the upper lead."]}}, "bonds_and_charges_in_r²SCAN": {"TaN": {"its_atoms": {"N": {"atoms": 32, "mean_bader_charge_e": -1.68}, "Ta": {"atoms": 32, "mean_bader_charge_e": 1.68}}, "their_neighbours": {"N-N": {"shortest_A": 2.46}, "N-Cu": {"shortest_A": 1.97, "within_2.44_A": {"for_each_atom": 0.1, "mean_A": 2.16}}, "N-Mo": {"shortest_A": 2.06, "within_2.59_A": {"for_each_atom": 0.3, "mean_A": 2.15}}, "N-Ta": {"shortest_A": 1.96, "within_2.59_A": {"for_each_atom": 4.5, "mean_A": 2.16}}, "Ta-N": {"shortest_A": 1.96, "within_2.59_A": {"for_each_atom": 4.5, "mean_A": 2.16}}, "Ta-Cu": {"shortest_A": 2.44, "within_3.32_A": {"for_each_atom": 0.8, "mean_A": 2.86}}, "Ta-Mo": {"shortest_A": 2.77, "within_3.48_A": {"for_each_atom": 0.8, "mean_A": 3.02}}, "Ta-Ta": {"shortest_A": 2.67, "within_3.48_A": {"for_each_atom": 7.6, "mean_A": 3.08}}}, "the_leads'_atoms_that_it_touches_beyond_that_range": {"Mo": {"atoms": 11, "mean_bader_charge_e": 0.17}, "Cu": {"atoms": 14, "mean_bader_charge_e": -0.16}}}, "the leads' deeper relaxed planes": {"lower Mo": {"Mo": {"atoms": 22, "mean_bader_charge_e": 0.02}}, "upper Cu": {"Cu": {"atoms": 28, "mean_bader_charge_e": 0.0}}}, "net_bader_charge_e_per_nm2": {"lower Mo": 2.8, "TaN": 0.0, "upper Cu": -2.9}}, "notes": ["The film is disordered, apart from any layering: in its most ordered slice of 16 heavy atoms, the strongest Bragg peak off the normal has 0.72 of a lattice's amplitude, against 0.69 for random places.", "Of its 32 N atoms, the lower lead bonds to 4 and the upper to 2.", "As the halves relaxed, none of the film's 64 atoms moved by over 0.5 Å, and the furthest went 0.3 Å."], "structure": {"about": "The relaxed slab. Its first 22 atoms and its next 28 are perfect crystal, which the lower and the upper lead continue.", "cell_A": [[6.7783, 0.0, 0.0], [-0.1807, 11.4158, 0.0], [0.0, 0.0, 43.0]], "atoms_A": [["Mo", 1.15, 5.189, 8.729], ["Mo", 3.632, 4.151, 8.729], ["Mo", 6.113, 3.113, 8.729], ["Mo", 1.816, 2.076, 8.729], ["Mo", 4.297, 1.038, 8.729], ["Mo", 0.0, 0.0, 8.729], ["Mo", 2.301, 10.378, 8.729], ["Mo", 4.782, 9.34, 8.729], ["Mo", 0.485, 8.302, 8.729], ["Mo", 2.966, 7.265, 8.729], ["Mo", 5.447, 6.227, 8.729], ["Mo", 1.483, 3.632, 6.5], ["Mo", 3.964, 2.594, 6.5], ["Mo", 6.446, 1.557, 6.5], ["Mo", 2.149, 0.519, 6.5], ["Mo", 4.449, 10.897, 6.5], ["Mo", 0.152, 9.859, 6.5], ["Mo", 2.633, 8.821, 6.5], ["Mo", 5.115, 7.783, 6.5], ["Mo", 0.818, 6.746, 6.5], ["Mo", 3.299, 5.708, 6.5], ["Mo", 5.78, 4.67, 6.5], ["Cu", 5.92, 4.819, 33.741], ["Cu", 3.486, 5.634, 33.741], ["Cu", 1.053, 6.45, 33.741], ["Cu", 5.397, 7.265, 33.741], ["Cu", 2.964, 8.081, 33.741], ["Cu", 0.53, 8.896, 33.741], ["Cu", 4.874, 9.712, 33.741], ["Cu", 2.441, 10.527, 33.741], ["Cu", 0.007, 11.342, 33.741], ["Cu", 4.532, 0.742, 33.741], ["Cu", 2.098, 1.557, 33.741], ["Cu", 6.443, 2.373, 33.741], ["Cu", 4.009, 3.188, 33.741], ["Cu", 1.576, 4.004, 33.741], ["Cu", 0.573, 5.053, 35.806], ["Cu", 4.917, 5.869, 35.806], ["Cu", 2.483, 6.684, 35.806], ["Cu", 0.05, 7.5, 35.806], ["Cu", 4.394, 8.315, 35.806], ["Cu", 1.96, 9.13, 35.806], ["Cu", 6.305, 9.946, 35.806], ["Cu", 3.871, 10.761, 35.806], ["Cu", 1.618, 0.161, 35.806], ["Cu", 5.963, 0.976, 35.806], ["Cu", 3.529, 1.792, 35.806], ["Cu", 1.095, 2.607, 35.806], ["Cu", 5.44, 3.423, 35.806], ["Cu", 3.006, 4.238, 35.806], ["Mo", 0.225, 9.887, 15.809], ["Mo", 2.704, 8.813, 15.452], ["Mo", 5.05, 7.738, 15.358], ["Mo", 0.893, 6.788, 15.576], ["Mo", 3.316, 5.682, 15.408], ["Mo", 5.695, 4.664, 15.391], ["Mo", 1.452, 3.739, 15.462], ["Mo", 3.975, 2.573, 15.304], ["Mo", 6.453, 1.527, 15.363], ["Mo", 2.231, 0.572, 15.184], ["Mo", 4.466, 10.839, 15.416], ["Mo", 0.471, 8.3, 13.242], ["Mo", 2.93, 7.27, 13.193], ["Mo", 5.46, 6.226, 13.216], ["Mo", 1.15, 5.199, 13.209], ["Mo", 3.611, 4.14, 13.179], ["Mo", 6.153, 3.117, 13.183], ["Mo", 1.808, 2.096, 13.121], ["Mo", 4.329, 1.051, 13.139], ["Mo", 6.771, -0.011, 13.188], ["Mo", 2.279, 10.335, 13.199], ["Mo", 4.815, 9.355, 13.23], ["Mo", 0.812, 6.747, 10.968], ["Mo", 3.299, 5.715, 10.967], ["Mo", 5.776, 4.669, 10.964], ["Mo", 1.484, 3.643, 10.938], ["Mo", 3.972, 2.598, 10.951], ["Mo", 6.445, 1.549, 10.938], ["Mo", 2.144, 0.51, 10.949], ["Mo", 4.443, 10.894, 10.969], ["Mo", 0.151, 9.846, 10.958], ["Mo", 2.641, 8.815, 10.984], ["Mo", 5.112, 7.787, 10.964], ["Cu", 1.705, 4.056, 27.518], ["Cu", 5.963, 4.931, 27.229], ["Cu", 3.555, 5.718, 27.496], ["Cu", 1.117, 6.546, 27.384], ["Cu", 5.388, 7.381, 27.447], ["Cu", 2.986, 8.223, 27.633], ["Cu", 0.61, 9.01, 27.553], ["Cu", 5.0, 9.796, 27.591], ["Cu", 2.568, 10.672, 27.536], ["Cu", 0.25, 0.057, 27.378], ["Cu", 4.694, 0.924, 27.519], ["Cu", 2.09, 1.665, 27.651], ["Cu", 6.553, 2.629, 27.884], ["Cu", 4.068, 3.295, 27.42], ["Cu", 3.071, 4.348, 29.606], ["Cu", 0.593, 5.141, 29.488], ["Cu", 4.965, 5.983, 29.561], ["Cu", 2.51, 6.771, 29.57], ["Cu", 0.11, 7.578, 29.536], ["Cu", 4.46, 8.414, 29.636], ["Cu", 2.016, 9.251, 29.652], ["Cu", 6.384, 10.051, 29.633], ["Cu", 3.955, 10.876, 29.607], ["Cu", 1.68, 0.249, 29.62], ["Cu", 6.055, 1.072, 29.663], ["Cu", 3.615, 1.898, 29.602], ["Cu", 1.214, 2.728, 29.765], ["Cu", 5.441, 3.586, 29.706], ["Cu", 4.478, 4.609, 31.704], ["Cu", 2.04, 5.394, 31.65], ["Cu", 6.403, 6.207, 31.641], ["Cu", 3.959, 7.024, 31.665], ["Cu", 1.531, 7.835, 31.663], ["Cu", 5.894, 8.643, 31.669], ["Cu", 3.45, 9.472, 31.689], ["Cu", 1.019, 10.289, 31.702], ["Cu", 5.361, 11.095, 31.689], ["Cu", 3.115, 0.503, 31.678], ["Cu", 0.687, 1.308, 31.713], ["Cu", 5.023, 2.132, 31.694], ["Cu", 2.62, 2.955, 31.717], ["Cu", 0.144, 3.781, 31.702], ["N", 2.903, 1.2, 23.199], ["Ta", 5.197, 6.812, 22.347], ["N", 1.262, 2.535, 24.462], ["N", 0.9, 0.312, 16.762], ["Ta", 6.106, 4.336, 21.424], ["N", 5.3, 11.14, 22.898], ["Ta", 2.056, 3.16, 22.507], ["Ta", 1.229, 6.718, 20.922], ["N", 4.605, 7.272, 19.132], ["N", 1.741, 1.448, 21.039], ["N", 1.448, 6.475, 25.439], ["Ta", 2.908, 6.681, 17.992], ["Ta", 0.334, 9.269, 22.634], ["Ta", 1.233, 10.23, 25.22], ["Ta", 5.795, 6.24, 17.804], ["N", 6.674, 2.545, 22.28], ["Ta", 3.091, 1.526, 25.264], ["N", 5.514, 4.692, 19.408], ["N", 3.267, 10.688, 20.78], ["N", 0.501, 7.215, 22.863], ["N", 3.197, 10.893, 25.294], ["N", 6.497, 8.09, 16.848], ["Ta", 4.889, 1.759, 22.921], ["Ta", 4.767, 3.202, 18.02], ["Ta", 5.262, 10.978, 24.982], ["Ta", 2.678, 10.87, 17.635], ["N", 0.421, 4.967, 16.81], ["Ta", 3.527, 8.454, 20.402], ["Ta", 6.371, 7.136, 24.933], ["N", 2.644, 4.73, 23.815], ["N", 3.964, 1.215, 18.121], ["N", 6.262, 10.03, 19.119], ["N", 3.191, 6.658, 21.652], ["N", 4.199, 5.061, 17.163], ["N", 0.863, 6.551, 18.892], ["N", 2.898, 8.847, 18.305], ["N", 4.639, 2.919, 24.59], ["N", 6.141, 5.104, 23.815], ["N", 5.231, 8.681, 21.65], ["N", -0.019, 2.463, 18.366], ["Ta", 0.896, 8.645, 18.498], ["Ta", 4.843, 9.041, 17.845], ["Ta", 0.866, 0.79, 23.1], ["Ta", 3.596, 4.949, 20.425], ["Ta", 5.287, 10.735, 20.871], ["Ta", 4.457, 4.829, 25.003], ["Ta", 3.623, 1.533, 20.152], ["Ta", 0.92, 4.365, 18.921], ["N", 4.379, 6.95, 24.333], ["Ta", 2.396, 6.81, 23.713], ["Ta", 6.291, 2.072, 25.526], ["Ta", 6.666, 1.819, 20.302], ["Ta", 0.939, 4.524, 25.021], ["N", 1.431, 4.634, 21.105], ["Ta", 5.909, 0.373, 17.95], ["N", 2.864, 3.342, 19.038], ["N", 1.345, 8.771, 20.658], ["N", 2.305, 8.952, 23.793], ["Ta", 3.159, 10.614, 22.936], ["Ta", 1.967, 2.048, 17.593], ["N", 6.257, 9.137, 24.614], ["Ta", 3.818, 8.759, 25.3], ["Ta", 1.265, 10.855, 20.306], ["N", 3.975, 3.269, 21.615]]}, "run_times": ["r²SCAN relaxation of a bulk crystal, in our DFT code, 2 runs (1 atoms): 4 to 5 s each on 8 vCPUs (AMD EPYC).", "r²SCAN relaxation of the bulk crystals on their common plane lattice, in our DFT code (1 atoms): 59 s on 16 vCPUs (AMD EPYC).", "melting and quenching of the film with the learned potentials PET-MAD-XS and PET-MAD (189 atoms): 1,792 s on 16 vCPUs (AMD EPYC).", "r²SCAN relaxation of the stack, in our DFT code, 3 runs (189 atoms): 102 to 137 s each on one H200.", "r²SCAN single point, in our DFT code, 25 runs (42 to 189 atoms): 23 to 314 s each on one H200.", "search for the weakest rigid cut with the learned potentials PET-MAD-XS and PET-MAD, 3 runs (189 atoms): 174 to 186 s each on 16 vCPUs (AMD EPYC, Intel Xeon).", "r²SCAN relaxation of one of the parted halves, in our DFT code, 6 runs (56 to 133 atoms): 10 to 36 s each on one H200.", "PBEsol relaxation of a bulk crystal, in our DFT code, 2 runs (1 atoms): 5 to 6 s each on 8 vCPUs (AMD EPYC).", "PBEsol single point, in our DFT code, 9 runs (55 to 189 atoms): 16 to 77 s each on one H200.", "RPBE relaxation of a bulk crystal, in our DFT code, 2 runs (1 atoms): 5 to 6 s each on 8 vCPUs (AMD EPYC).", "RPBE single point, in our DFT code, 9 runs (55 to 189 atoms): 18 to 80 s each on one H200.", "r²SCAN transmission in our DFT code, 3 runs (314 atoms): 151 to 158 s each on one H200.", "PBEsol transmission in our DFT code (314 atoms): 138 s on one H200.", "LAK transmission in our DFT code (314 atoms): 178 s on one H200.", "r²SCAN single point, in our DFT code, 2 runs (56 atoms): 35 to 36 s each on one H100."]}